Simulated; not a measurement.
{"series": "The ions of IrIₙ, in the gas", "what_changes": "the number of I ligands, n", "about": "These values are gathered from the members' own records, and the series may have further members that aren't given here. A pair of members is compared in the methods that have both. The methods disagree on it if two put it in opposite orders, each by more than any stated margin, and it's otherwise too close to tell if one is within that margin. Signs are counted likewise. A percentage is null where the mean size is within the margin. Agreement between methods doesn't show that they're right.", "quantities": [{"quantity": "the vertical ionisation energy, in eV", "methods_and_checks": ["Single points in PySCF, in a triple-zeta basis with diffuse functions (quadruple zeta for CCSD(T)), on ωB97X-D3(BJ) structures, with a shared spin–orbit shift and, unless the value is vertical, zero-point energy. A member may never have been made. The check that follows covers only the members that are marked as within it. On 24 measured vertical ionisation energies of transition metals' compounds (d⁰ and d¹⁰ halides and oxides, metallocenes and two carbonyls), ωB97M-V is off by a mean of 0.22 eV (2.3%), which passes the limit of 5% that was set beforehand, as do its trends."], "members": [{"member": "IrI", "ωB97M-V": 8.59, "PBE0-D3(BJ)": 8.44, "r²SCAN-D4": 8.39, "B2GP-PLYP-D3(BJ)": 8.46, "CCSD(T)": 8.41}, {"member": "IrI2", "ωB97M-V": 9.23, "PBE0-D3(BJ)": 8.85, "r²SCAN-D4": 8.79, "B2GP-PLYP-D3(BJ)": 8.83, "CCSD(T)": 9.03}, {"member": "IrI3", "note": "The methods disagree on the spin of IrI3: the triplet is lower in PBE0-D3(BJ) and r²SCAN-D4, by up to 0.19 eV. The relaxed IrI3 is taken as the singlet in every method. The methods disagree on the spin of IrI3: the quintet is lower in r²SCAN-D4, by up to 0.07 eV. The relaxed IrI3 is taken as the singlet in every method. Its own record has more doubts.", "ωB97M-V": 8.4, "PBE0-D3(BJ)": 8.12, "r²SCAN-D4": 7.93, "B2GP-PLYP-D3(BJ)": 8.0, "CCSD(T)": 8.16}, {"member": "IrI4", "note": "In ωB97M-V, IrI4⁺ at the neutral's structure is a mixture of spins (⟨S²⟩ is 0.33, against 0.00 for a pure singlet), and no energy is corrected for that.", "ωB97M-V": 8.45, "PBE0-D3(BJ)": 8.11, "r²SCAN-D4": 7.9, "B2GP-PLYP-D3(BJ)": 7.85, "CCSD(T)": 8.12}], "agreement": {"margin": 0.05, "all methods": {"on_each_member's_sign": {"agree": 4, "disagree": 0}, "on_each_pair's_order": {"agree": 5, "disagree": 0, "too_close_to_tell": 1}}, "PBE0-D3(BJ) against ωB97M-V": {"on_each_member's_sign": {"agree": 4, "disagree": 0}, "on_each_pair's_order": {"agree": 5, "disagree": 0, "too_close_to_tell": 1}, "mean_difference": -0.288, "mean_absolute_difference_as_percent_of_the_mean_size": 3.3, "mean_absolute_difference_in_changes_between_members_as_percent_of_their_mean_size": 28.5}, "r²SCAN-D4 against ωB97M-V": {"on_each_member's_sign": {"agree": 4, "disagree": 0}, "on_each_pair's_order": {"agree": 5, "disagree": 0, "too_close_to_tell": 1}, "mean_difference": -0.415, "mean_absolute_difference_as_percent_of_the_mean_size": 4.8, "mean_absolute_difference_in_changes_between_members_as_percent_of_their_mean_size": 41.1}, "B2GP-PLYP-D3(BJ) against ωB97M-V": {"on_each_member's_sign": {"agree": 4, "disagree": 0}, "on_each_pair's_order": {"agree": 5, "disagree": 0, "too_close_to_tell": 1}, "mean_difference": -0.382, "mean_absolute_difference_as_percent_of_the_mean_size": 4.4, "mean_absolute_difference_in_changes_between_members_as_percent_of_their_mean_size": 53.6}, "CCSD(T) against ωB97M-V": {"on_each_member's_sign": {"agree": 4, "disagree": 0}, "on_each_pair's_order": {"agree": 5, "disagree": 0, "too_close_to_tell": 1}, "mean_difference": -0.238, "mean_absolute_difference_as_percent_of_the_mean_size": 2.7, "mean_absolute_difference_in_changes_between_members_as_percent_of_their_mean_size": 18.6}}}, {"quantity": "the adiabatic ionisation energy, in eV", "methods_and_checks": ["Single points in PySCF, in a triple-zeta basis with diffuse functions (quadruple zeta for CCSD(T)), on ωB97X-D3(BJ) structures, with a shared spin–orbit shift and, unless the value is vertical, zero-point energy. A member may never have been made. Each ion has the lowest form that any start reached. Other isomers weren't searched for, and may lie lower. The check that follows covers only the members that are marked as within it. On 23 measured adiabatic ionisation energies of transition metals' compounds (small oxides, carbonyls, Cp compounds and three monofluorides), ωB97M-V is off by a mean of 0.22 eV (2.9%), which passes the limit of 5% that was set beforehand, as do its trends."], "members": [{"member": "IrI", "note": "The spin–orbit shift, which is only rough for a transition metal's ions, is 0.12 eV for this value. With the spin–orbit shift, which the relaxation lacks, the relaxed IrI⁺ is 0.06 eV higher than at the neutral's structure, so it may not be the lowest form.", "ωB97M-V": 8.65, "PBE0-D3(BJ)": 8.51, "r²SCAN-D4": 8.46, "B2GP-PLYP-D3(BJ)": 8.51, "CCSD(T)": 8.49}, {"member": "IrI2", "note": "The methods disagree on the spin of IrI2⁺: the quintet is lower in PBE0-D3(BJ) and r²SCAN-D4, by up to 0.10 eV. The relaxed IrI2⁺ is taken as the triplet in every method.", "ωB97M-V": 9.14, "PBE0-D3(BJ)": 8.96, "r²SCAN-D4": 8.92, "B2GP-PLYP-D3(BJ)": 8.77, "CCSD(T)": 8.94}, {"member": "IrI3", "note": "The methods disagree on the spin of IrI3: the triplet is lower in PBE0-D3(BJ) and r²SCAN-D4, by up to 0.19 eV. The relaxed IrI3 is taken as the singlet in every method. The methods disagree on the spin of IrI3: the quintet is lower in r²SCAN-D4, by up to 0.07 eV. The relaxed IrI3 is taken as the singlet in every method. Its own record has more doubts.", "ωB97M-V": 8.38, "PBE0-D3(BJ)": 7.96, "r²SCAN-D4": 7.69, "B2GP-PLYP-D3(BJ)": 7.95, "CCSD(T)": 8.1}, {"member": "IrI4", "ωB97M-V": 8.32, "PBE0-D3(BJ)": 7.99, "r²SCAN-D4": 7.79, "B2GP-PLYP-D3(BJ)": 7.78, "CCSD(T)": 8.0}], "agreement": {"margin": 0.05, "all methods": {"on_each_member's_sign": {"agree": 4, "disagree": 0}, "on_each_pair's_order": {"agree": 5, "disagree": 1}}, "PBE0-D3(BJ) against ωB97M-V": {"on_each_member's_sign": {"agree": 4, "disagree": 0}, "on_each_pair's_order": {"agree": 5, "disagree": 0, "too_close_to_tell": 1}, "mean_difference": -0.268, "mean_absolute_difference_as_percent_of_the_mean_size": 3.1, "mean_absolute_difference_in_changes_between_members_as_percent_of_their_mean_size": 36.3}, "r²SCAN-D4 against ωB97M-V": {"on_each_member's_sign": {"agree": 4, "disagree": 0}, "on_each_pair's_order": {"agree": 5, "disagree": 1}, "mean_difference": -0.408, "mean_absolute_difference_as_percent_of_the_mean_size": 4.7, "mean_absolute_difference_in_changes_between_members_as_percent_of_their_mean_size": 66.3}, "B2GP-PLYP-D3(BJ) against ωB97M-V": {"on_each_member's_sign": {"agree": 4, "disagree": 0}, "on_each_pair's_order": {"agree": 6, "disagree": 0}, "mean_difference": -0.37, "mean_absolute_difference_as_percent_of_the_mean_size": 4.3, "mean_absolute_difference_in_changes_between_members_as_percent_of_their_mean_size": 46.2}, "CCSD(T) against ωB97M-V": {"on_each_member's_sign": {"agree": 4, "disagree": 0}, "on_each_pair's_order": {"agree": 6, "disagree": 0}, "mean_difference": -0.24, "mean_absolute_difference_as_percent_of_the_mean_size": 2.8, "mean_absolute_difference_in_changes_between_members_as_percent_of_their_mean_size": 20.5}}}, {"quantity": "the adiabatic electron affinity, in eV", "methods_and_checks": ["Single points in PySCF, in a triple-zeta basis with diffuse functions (quadruple zeta for CCSD(T)), on ωB97X-D3(BJ) structures, with a shared spin–orbit shift and, unless the value is vertical, zero-point energy. A member may never have been made. Each ion has the lowest form that any start reached. Other isomers weren't searched for, and may lie lower. The check that follows covers only the members that are marked as within it. On 36 measured adiabatic electron affinities of transition metals' compounds (mostly oxides and carbonyls, with only two halides), ωB97M-V is off by a mean of 0.20 eV (9.8%), which passes the limit of 12% that was set beforehand, as do its trends."], "members": [{"member": "IrI", "note": "The doublet of IrI⁻ lies too close to its quartet to be sure of its spin.", "ωB97M-V": 1.87, "PBE0-D3(BJ)": 1.93, "r²SCAN-D4": 2.04, "B2GP-PLYP-D3(BJ)": 1.94, "CCSD(T)": 2.02}, {"member": "IrI2", "ωB97M-V": 3.38, "PBE0-D3(BJ)": 3.16, "r²SCAN-D4": 3.05, "B2GP-PLYP-D3(BJ)": 3.26, "CCSD(T)": 3.26}, {"member": "IrI3", "note": "The methods disagree on the spin of IrI3: the triplet is lower in PBE0-D3(BJ) and r²SCAN-D4, by up to 0.19 eV. The relaxed IrI3 is taken as the singlet in every method. The methods disagree on the spin of IrI3: the quintet is lower in r²SCAN-D4, by up to 0.07 eV. The relaxed IrI3 is taken as the singlet in every method. Its own record has more doubts.", "ωB97M-V": 3.81, "PBE0-D3(BJ)": 3.57, "r²SCAN-D4": 3.47, "B2GP-PLYP-D3(BJ)": 3.35, "CCSD(T)": 3.61}, {"member": "IrI4", "note": "The methods disagree on the spin of IrI4⁻: the singlet is lower in B2GP-PLYP-D3(BJ), by up to 0.05 eV. The relaxed IrI4⁻ is taken as the triplet in every method.", "ωB97M-V": 4.15, "PBE0-D3(BJ)": 3.84, "r²SCAN-D4": 3.69, "B2GP-PLYP-D3(BJ)": 3.54, "CCSD(T)": 3.89}], "agreement": {"margin": 0.05, "all methods": {"on_each_member's_sign": {"agree": 4, "disagree": 0}, "on_each_pair's_order": {"agree": 6, "disagree": 0}}, "PBE0-D3(BJ) against ωB97M-V": {"on_each_member's_sign": {"agree": 4, "disagree": 0}, "on_each_pair's_order": {"agree": 6, "disagree": 0}, "mean_difference": -0.178, "mean_absolute_difference_as_percent_of_the_mean_size": 6.3, "mean_absolute_difference_in_changes_between_members_as_percent_of_their_mean_size": 15.5}, "r²SCAN-D4 against ωB97M-V": {"on_each_member's_sign": {"agree": 4, "disagree": 0}, "on_each_pair's_order": {"agree": 6, "disagree": 0}, "mean_difference": -0.24, "mean_absolute_difference_as_percent_of_the_mean_size": 9.8, "mean_absolute_difference_in_changes_between_members_as_percent_of_their_mean_size": 26.1}, "B2GP-PLYP-D3(BJ) against ωB97M-V": {"on_each_member's_sign": {"agree": 4, "disagree": 0}, "on_each_pair's_order": {"agree": 6, "disagree": 0}, "mean_difference": -0.28, "mean_absolute_difference_as_percent_of_the_mean_size": 9.5, "mean_absolute_difference_in_changes_between_members_as_percent_of_their_mean_size": 32.7}, "CCSD(T) against ωB97M-V": {"on_each_member's_sign": {"agree": 4, "disagree": 0}, "on_each_pair's_order": {"agree": 6, "disagree": 0}, "mean_difference": -0.108, "mean_absolute_difference_as_percent_of_the_mean_size": 5.5, "mean_absolute_difference_in_changes_between_members_as_percent_of_their_mean_size": 18.0}}}, {"quantity": "the peak of the total cross section for ionisation by electrons, in Å²", "methods_and_checks": ["The binary-encounter-Bethe (BEB) model, on PySCF's Hartree–Fock orbitals with its threshold moved to DFT's ionisation energy, or on G₀W₀'s levels from ωB97X-D3(BJ). Both have core potentials beyond Ne. On 1 measured peak cross section of a transition metal's compound, BEB on Hartree–Fock's levels is off by 0.30 Å² (2.0%), but that is too few to judge."], "members": [{"member": "IrI", "BEB on Hartree–Fock's levels": 11.8, "BEB on G₀W₀'s levels": 13.3}, {"member": "IrI2", "BEB on Hartree–Fock's levels": 14.9, "BEB on G₀W₀'s levels": 17.3}, {"member": "IrI3", "note": "The methods disagree on the spin of IrI3: the triplet is lower in PBE0-D3(BJ) and r²SCAN-D4, by up to 0.19 eV. The relaxed IrI3 is taken as the singlet in every method. The methods disagree on the spin of IrI3: the quintet is lower in r²SCAN-D4, by up to 0.07 eV. The relaxed IrI3 is taken as the singlet in every method.", "BEB on Hartree–Fock's levels": 21.0, "BEB on G₀W₀'s levels": 23.6}, {"member": "IrI4", "BEB on Hartree–Fock's levels": 24.5, "BEB on G₀W₀'s levels": 29.1}], "agreement": {"BEB on G₀W₀'s levels against BEB on Hartree–Fock's levels": {"on_each_member's_sign": {"agree": 4, "disagree": 0}, "on_each_pair's_order": {"agree": 6, "disagree": 0}, "mean_difference": 2.78, "mean_absolute_difference_as_percent_of_the_mean_size": 15.4, "mean_absolute_difference_in_changes_between_members_as_percent_of_their_mean_size": 21.5}}}, {"quantity": "the mean static electronic polarisability, in Å³", "methods_and_checks": ["ωB97M-V without its VV10 term, in PySCF, with all electrons in x2c-TZVPPall and diffuse functions. The polarisability is the electronic part alone, from the dipole in small static fields. The check that follows covers only the members that are marked as within it. On 16 measured polarisabilities (of hydrides, halides, three metallocenes and OsO4), ωB97M-V is off by a mean of 0.31 Å³ (3.6%), which passes the limit of 6% that was set beforehand, as do its trends."], "members": [{"member": "IrI", "ωB97M-V": 11.4}, {"member": "IrI2", "ωB97M-V": 18.3}, {"member": "IrI3", "note": "The methods disagree on the spin of IrI3: the triplet is lower in PBE0-D3(BJ) and r²SCAN-D4, by up to 0.19 eV. The relaxed IrI3 is taken as the singlet in every method. The methods disagree on the spin of IrI3: the quintet is lower in r²SCAN-D4, by up to 0.07 eV. The relaxed IrI3 is taken as the singlet in every method.", "ωB97M-V": 22.5}, {"member": "IrI4", "ωB97M-V": 29.7}]}]}